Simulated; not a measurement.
{"material": "amorphous B₅₇Mg₃₁Si₁₂ oxide", "nominal_atomic_percent": {"B": 23.7, "Mg": 12.89, "O": 58.42, "Si": 4.99}, "how_its_cells_were_made": "The learned potential PET-MAD-S 1.6 cooled 6 melts of about 101 atoms (starting temperature 2700 to 3700 K) at 74 to 100 K/ps, with its pressure corrected to DFT's, to 45% of their starting temperature, and then to 300 K in a few ps. VASP, in r²SCAN+rVV10 without spin, then relaxed each glass's atoms and volume at 0 K. Springs kept the hot anions from pairing. So fast a quench leaves more disorder than a real glass has, and the composition may really crystallise or unmix.", "caution": "Some of these results are doubtful; see the notes after them.", "cell": "Number 3 of 6. One cell's values scatter about the glass's.", "atoms_in_the_cell": {"B": 24, "Mg": 13, "O": 59, "Si": 5}, "structure": {"method": "A learned potential's quench, last relaxed in r²SCAN+rVV10 by our DFT code.", "cubic_cell_side_angstrom": 10.683, "positions_angstrom": {"B": [[0.84, 4.97, 5.12], [8.94, 0.69, 3.2], [2.6, 3.08, 2.56], [9.77, 8.93, 3.54], [5.39, 6.45, 4.8], [10.57, 5.83, 8.11], [6.94, 10.3, 2.09], [0.61, 0.02, 9.87], [2.34, 4.77, 0.77], [8.49, 1.64, 5.52], [6.61, 6.99, 0.41], [2.42, 9.68, 0.23], [1.57, 9.2, 2.63], [9.44, 4.52, 1.32], [6.8, 5.92, 6.73], [1.58, 0.39, 6.46], [8.06, 9.84, 6.39], [5.22, 10.41, 8.19], [3.69, 9.77, 6.31], [4.72, 2.12, 3.88], [5.25, 3.83, 8.86], [5.82, 4.87, 0.46], [2.12, 6.78, 7.66], [1.46, 2.61, 5.56]], "Mg": [[0.12, 8.74, 7.65], [2.09, 1.9, 0.04], [3.06, 5.04, 9.22], [9.45, 0.43, 8.13], [5.51, 9.01, 10.58], [2.7, 7.57, 4.85], [4.22, 4.85, 2.96], [4.14, 2.09, 6.85], [9.2, 1.57, 0.56], [8.2, 7.74, 8.77], [5.01, 7.55, 7.49], [10.43, 6.52, 3.43], [3.53, 7.55, 1.44]], "O": [[2.03, 10.53, 9.86], [6.44, 2.17, 0.31], [6.96, 5.65, 0.29], [6.86, 6.72, 7.8], [5.48, 9.16, 8.58], [1.29, 5.74, 8.19], [5.72, 0.85, 8.79], [10.47, 9.81, 9.31], [3.87, 1.54, 0.61], [7.32, 8.0, 10.49], [6.5, 3.26, 8.62], [5.54, 5.97, 6.08], [4.16, 3.57, 8.11], [9.92, 4.66, 7.73], [0.78, 2.06, 4.52], [3.58, 2.96, 3.51], [3.59, 9.06, 0.2], [8.01, 0.45, 2.07], [10.09, 1.25, 2.47], [2.06, 1.76, 6.48], [6.81, 9.24, 2.92], [9.88, 5.52, 1.93], [9.96, 7.0, 8.32], [1.52, 10.45, 3.41], [2.08, 3.84, 10.51], [5.05, 4.67, 9.93], [5.93, 10.51, 1.16], [1.47, 9.54, 1.21], [0.23, 1.25, 10.31], [1.34, 6.03, 4.5], [4.99, 2.02, 5.15], [8.29, 1.32, 9.4], [8.9, 7.86, 3.91], [9.09, 3.48, 0.72], [8.25, 0.55, 6.37], [0.21, 8.46, 2.99], [2.59, 8.31, 3.01], [5.37, 4.39, 1.59], [4.22, 6.3, 4.17], [2.7, 6.02, 0.49], [7.75, 5.12, 6.18], [5.45, 1.65, 2.82], [3.4, 6.64, 8.08], [0.39, 0.06, 6.92], [10.11, 4.89, 5.12], [8.44, 1.62, 4.18], [1.58, 3.95, 5.71], [4.19, 8.58, 5.97], [6.49, 7.01, 4.21], [8.88, 2.75, 6.25], [8.69, 9.24, 7.41], [4.34, 0.04, 7.15], [9.34, 10.15, 3.88], [5.42, 7.33, 1.0], [2.44, 4.38, 2.16], [2.44, 10.16, 5.92], [1.61, 7.7, 6.81], [1.76, 2.1, 2.13], [7.21, 9.2, 5.53]], "Si": [[6.81, 1.88, 9.43], [0.86, 1.17, 3.16], [9.14, 4.34, 6.35], [5.3, 1.41, 1.21], [7.33, 8.36, 4.16]]}}, "density": {"method": "The volume that VASP's r²SCAN+rVV10 gave after the learned potential's quench.", "known_error": "It was 4% from the measured density (root mean square) in 45 oxide glasses and dense films.", "g_per_cm3": 2.26}, "thermal_conductivity": {"method": "Calculated by the harmonic theory of Allen and Feldman, in r²SCAN+rVV10 without spin, by our plane-wave PAW DFT code. That relaxed the cell's atoms again at its volume, to 0.003 eV/Å, and found its force constants by perturbation theory, at 500 eV and Γ. They were interpolated to 4×4×4 wavevectors, with the long-ranged forces of the Born charges. A mode's diffusivity sums its couplings to the others by the heat flux, and we gave that sum's delta function a Gaussian's standard deviation of 1.7 meV, which is four spacings of the lower half of the modes. The modes have Bose–Einstein statistics, and the structure is frozen at every temperature. Anharmonicity, the long free paths of sound waves, any electrons' heat and a film's interfaces are left out.", "known_error": "It usually reads low, and it failed its check on films. For about 55 bulk oxide glasses at room temperature, it gave a median 0.8 of the measured value, and 0.65 to 1.1 for eight in ten. About a quarter of those were measured as diffusivities, which we multiplied by our own heat capacities. For 19 oxide and nitride films the median was 0.8 too, but that range was 0.5 to 1.6, and it predicted the changes between one laboratory's films no better than assuming none. In–Zn and In–Ga–Zn oxides read 0.45 to 0.75, and no oxide of Hf or Zr could be checked. Other temperatures are nearly unchecked, and the cold values can be much lower still, as Si₃N₄'s was at 100 K.", "at_300_k_w_per_m_k": 0.729, "along_x_y_and_z_at_300_k_w_per_m_k": [0.752, 0.811, 0.625], "by_temperature_w_per_m_k": {"100 K": 0.385, "150 K": 0.524, "200 K": 0.617, "250 K": 0.681, "300 K": 0.729, "400 K": 0.796, "500 K": 0.84, "600 K": 0.87}}, "dielectric_response": {"method": "Perturbation theory in r²SCAN+rVV10 by our DFT code, on a shifted 2×2×2 mesh, with the ions' part from the harmonic modes at Γ. One soft mode can dominate that part in a cell.", "known_error": "These weren't themselves checked against measurements. In 356 oxide cells both constants were a median 2% above those of a method in VASP, whose static constant erred by about 25% against measured oxides. That one was 1.6 to 1.8 times too high for five of nine films with much La or Zr, and only 0.4 to 0.6 of the four highest measured constants, those of Nb₂O₅, SrTa₂O₆, LaLuO₃ and a bismuth borate.", "electronic_dielectric_constant": 2.33, "static_dielectric_constant": 5.1, "mean_born_charges_e": {"B": 2.1, "Mg": 2.02, "O": -1.57, "Si": 3.25}}, "notes_on_the_results": {"caution": ["In this cell, as last relaxed in r²SCAN+rVV10 by our DFT code, boron has only two neighbours within 2 Å at 1 of 24 sites. The learned potential's fast quench often leaves such atoms, which a real glass needn't have. In r²SCAN+rVV10, cells with them typically have a harmonic mode at 1,800 to 2,100 cm⁻¹, which cells without them lack."]}, "run_times": ["r²SCAN+rVV10 relaxation, perturbation theory with a field and Allen–Feldman sums in our DFT code (101 atoms): 441 s on 16 vCPUs (AMD EPYC)."]}